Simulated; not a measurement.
{"step": "H in the O vacancy → the vacancy + H on a nearby anion, in a cell of charge +1", "site": "a vacancy of O", "place": "1.3 Å into the amorphous Al₂O₃ from interface 2, amorphous InGaZn₄O₇ over amorphous Al₂O₃", "stack": "amorphous Al₂O₃ on amorphous InGaZn₄O₇", "series": ["the reactions of one O vacancy (at O135, a vacancy of O) in a stack of amorphous Al₂O₃ on amorphous InGaZn₄O₇, by the reagent", "the step H in the O vacancy → the vacancy + H on a nearby anion, in a cell of charge +1, at the O vacancy of amorphous Al₂O₃ in a stack of amorphous Al₂O₃ on amorphous InGaZn₄O₇, by its depth at interface 2, amorphous InGaZn₄O₇ over amorphous Al₂O₃"], "model": "The clean cell has 273 atoms and is 11.0 × 11.0 Å in the plane. It repeats 14 Å of amorphous InGaZn₄O₇ and 11 Å of amorphous Al₂O₃, with no vacuum. The periodic stack has 14 Å of amorphous InGaZn₄O₇ and 11 Å of amorphous Al₂O₃, with two abrupt interfaces and no hydrogen. Both glasses were melted and quenched together, with walls to keep their cations from mixing, on the learned potential NEP89, and then annealed on the learned potential PET-MAD, while a restraint kept the layers from polarising along the normal. This one was chosen from 10 that r²SCAN relaxed, by their energies, gaps, built-in fields and odd coordinations. r²SCAN aged it by keeping whichever of 490 local disturbances lowered it, and relaxed its atoms and its period at a fixed area. The disorder of so small a cell leaves a built-in field of about 0.6 V/nm in the amorphous Al₂O₃, in r²SCAN. It is one model of many possible local structures.", "method": "Plane-wave PAW DFT in our DFT code, with waves that fade out about a cutoff of 510 eV and end at 561, the one k-point (¼, ¼, ¼) and 0.01 eV of Gaussian smearing. A model of springs sketched routes for this step, with its possible partners and the sides from which they meet. A learned potential followed those, and proposed 4 routes. The meta-GGA r²SCAN took a single point at each one's top, and relaxed the ends of each, with all atoms free in a fixed lattice. It ran a climbing-image nudged elastic band of five inner images on 3 of them, and the one with about the lowest top is given, with a preference for the named bonds and for low ends. The screened hybrid HSE06 then relaxed that route's ends and band again. The values in the double range-separated hybrid HISS are single points on HSE06's structures. A charge's periodic images are removed by this study's own solution of Komsa and Pasquarello's model for layered dielectrics. A band edge is the bulk's in the same functional, lined up by the potential in its layer. Every functional's start, top and end were solved with a search for lower electronic states. This is one step at one site of one model, and another mechanism can be lower. The energies have no vibrations, tunnelling or temperature.", "known_errors": "Against 10 measured activation energies of H₂'s reaction with dangling bonds and of the H's loss, with zero-point terms, HSE06 was 0.35 eV off on average (16% of their size). That missed our marks, but beat predicting no change between like cases. The others' mean misses were: HISS 0.36 eV (17%), r²SCAN 0.39 eV (18%). At the Si and Ge of a channel, its barriers counted from H₂ in the gas were on average 0.33 eV too low (21%), and its energies to free an H atom 0.48 eV too high (18%). Some of the measured barriers count from H₂ dissolved in the oxide, which could move that first error by 0.1 eV (6%) either way. Those are all in Si, SiGe, SiC or SiO₂, and no other material's, passivant's or step's energy was checked. In 162 cases drawn at random, a wider search from another seed found a top over 0.1 eV lower in r²SCAN for 11, by up to 1.05 eV (65% of its barrier). In 124 cases, VASP's r²SCAN barrier on the same structures differed by 0.01 eV on average (0.9%).", "notes": ["In r²SCAN another route's end, with the products placed otherwise, lies 0.31 eV under this one's, so the barrier from there is that much higher."], "conventions": "The reaction energy is the end's less the start's. Each is this route's own local minimum, with the reactants or the products side by side, and their lowest form can lie well under it. Atoms keep their numbers in the clean stack, but for added ones and the site's own H, which follow those, and z runs across the layers. Each near atom is given in one periodic image, so a bond may cross the cell's edge. An IAO charge is an atom's charge in our DFT code's intrinsic atomic orbitals. This thin cell's gap is wider than the bulk's, so it can hold a carrier on atoms that it would leave in a thick layer.", "bonds_in_HSE06": {"broken": ["In20–O113", "Al152–H274", "Al154–H274", "Al173–O201", "Al174–O250"], "formed": ["In20–Al152", "Al154–O272", "Al171–O250", "O254–H274"]}, "barrier_eV": {"HSE06": 1.8, "HISS": 2.06, "r²SCAN": 1.81}, "reverse_barrier_eV": {"HSE06": 0.27, "HISS": 0.35, "r²SCAN": 0.18}, "reaction_energy_eV": {"HSE06": 1.53, "HISS": 1.7, "r²SCAN": 1.62}, "agreement_of_the_functionals": {"spread_of_the_barrier": "0.26 eV, or 14% of HSE06's barrier", "all_give_the_reaction_energy_one_sign": true}, "paths": {"HSE06": {"distance_along_it_angstrom": [0.0, 0.01, 1.08, 1.38, 2.11, 2.8, 3.44], "uncorrected_energy_eV": [0.0, 0.0, 0.05, 0.03, 0.38, 1.8, 1.53], "lengths_angstrom": {"In20–O113": [2.42, 2.42, 2.73, 2.72, 2.63, 2.7, 2.91], "In20–Al152": [3.19, 3.19, 3.1, 3.09, 2.99, 2.9, 2.87], "Al152–H274": [1.64, 1.64, 1.67, 1.67, 1.79, 2.32, 2.75], "Al154–O272": [2.98, 2.99, 2.33, 2.11, 2.01, 1.98, 1.93], "Al154–H274": [1.9, 1.89, 2.8, 2.93, 2.77, 2.42, 2.32], "Al171–O250": [2.67, 2.67, 2.32, 2.16, 2.03, 2.02, 2.0], "Al173–O201": [2.06, 2.07, 2.06, 2.05, 2.29, 2.34, 2.56], "Al174–O250": [1.91, 1.91, 2.03, 2.14, 2.37, 2.38, 2.43], "O254–H274": [2.32, 2.32, 2.51, 2.53, 2.09, 1.26, 1.0]}}, "r²SCAN": {"distance_along_it_angstrom": [0.0, 0.58, 1.22, 1.79, 2.33, 3.0, 3.52], "uncorrected_energy_eV": [0.0, 0.05, 0.05, 0.07, 0.46, 1.81, 1.62], "lengths_angstrom": {"In20–O113": [2.45, 2.61, 2.68, 2.67, 2.64, 2.71, 2.89], "In20–Al152": [3.2, 3.12, 3.08, 3.07, 2.98, 2.9, 2.88], "Al152–H274": [1.65, 1.66, 1.67, 1.67, 1.8, 2.34, 2.74], "Al154–O272": [3.0, 2.76, 2.23, 2.02, 2.0, 1.97, 1.92], "Al154–H274": [1.89, 2.36, 2.83, 2.96, 2.76, 2.42, 2.33], "Al171–O250": [2.68, 2.54, 2.24, 2.04, 2.02, 2.01, 1.99], "Al173–O201": [2.08, 2.1, 2.09, 2.24, 2.48, 2.53, 2.62], "Al174–O250": [1.92, 1.95, 2.08, 2.35, 2.43, 2.44, 2.48], "O254–H274": [2.34, 2.41, 2.51, 2.49, 2.07, 1.25, 1.01]}}}, "hydrogen's_vibrations_in_r²SCAN": {"moving_atoms_with_all_others_held": ["H274"], "harmonic_modes_per_cm": {"start": [773, 878, 1786], "top": ["1180i", 1016, 1136], "end": [886, 1077, 2733]}, "zero_point_energy_to_add_eV": {"barrier": {"H": -0.08, "D": -0.056}, "reverse_barrier": {"H": -0.158, "D": -0.112}, "reaction_energy": {"H": 0.078, "D": 0.055}}}, "rates": {"about": "Estimates as (kT/h) exp(−barrier/kT), with any zero-point term above, and with no entropy or tunnelling. They are for atoms that already lie as at that end, so the supply of a reactant isn't in them. A barrier under 0.15 eV has none, nor has a path with no top between its ends, or an end that is held or that lies over a dip. The isotope ratio is from the harmonic partition functions of the modes above. An error of 0.1 eV is a factor of 18 at 125 °C, and of 6 at 400 °C.", "forward at 125 °C": {"log10_per_second": {"HSE06": -8.9, "HISS": -12.1, "r²SCAN": -9.0}, "spread_in_decades": 3.2, "rate_over_that_with_D_for_every_moving_H": 2.1}, "forward at 400 °C": {"log10_per_second": {"HSE06": 0.3, "HISS": -1.7, "r²SCAN": 0.2}, "spread_in_decades": 2.0, "rate_over_that_with_D_for_every_moving_H": 1.7}, "reverse at 125 °C": {"log10_per_second": {"HISS": 10.5}, "rate_over_that_with_D_for_every_moving_H": 3.9}, "reverse at 400 °C": {"log10_per_second": {"HISS": 11.7}, "rate_over_that_with_D_for_every_moving_H": 2.3}}, "electrons_in_HSE06": {"gap of amorphous InGaZn₄O₇, eV": 2.47, "start": {"iao_charges": {"H274": -0.26, "Al152": 1.19, "Al154": 1.28, "In20": 1.23, "O254": -0.91}}, "top": {"iao_charges": {"H274": 0.18, "Al152": 1.03, "Al154": 1.31, "In20": 0.96, "O254": -0.8}, "localised orbitals over the valence edge of amorphous InGaZn₄O₇": [{"eV": 1.34, "spin": "both", "filling": 1.0, "largest_shares": {"H274": 0.25, "Al152": 0.13, "O254": 0.11, "In20": 0.11}}]}, "end": {"iao_charges": {"H274": 0.35, "Al152": 1.02, "Al154": 1.31, "In20": 0.8, "O254": -0.74}, "localised orbitals over the valence edge of amorphous InGaZn₄O₇": [{"eV": 1.55, "spin": "both", "filling": 1.0, "largest_shares": {"In20": 0.21, "Al152": 0.16, "H274": 0.13, "O113": 0.12}}]}}, "ends_in_HSE06": {"start": [{"atom": "H274", "bonds_angstrom": {"Al152": 1.643, "Al154": 1.895}, "bond_angles_degrees": [135.1]}, {"atom": "Al152", "bonds_angstrom": {"H274": 1.643, "O221": 1.755, "O113": 1.798, "O129": 1.805}, "bond_angles_degrees": [94.4, 105.0, 106.1, 115.3, 116.1, 116.2]}, {"atom": "Al154", "bonds_angstrom": {"O254": 1.771, "O223": 1.774, "O233": 1.808, "O267": 1.881, "H274": 1.895}}, {"atom": "In20", "bonds_angstrom": {"O109": 2.15, "O139": 2.154, "O226": 2.193, "O120": 2.247, "O240": 2.369, "O113": 2.424}}, {"atom": "O254", "bonds_angstrom": {"Al165": 1.748, "Al154": 1.771, "Al177": 1.814}, "bond_angles_degrees": [104.6, 123.9, 131.5]}], "end": [{"atom": "H274", "bonds_angstrom": {"O254": 0.998}}, {"atom": "Al152", "bonds_angstrom": {"O113": 1.781, "O221": 1.819, "O129": 1.839, "In20": 2.865}, "bond_angles_degrees": [73.5, 96.3, 108.7, 109.3, 121.1, 146.7]}, {"atom": "Al154", "bonds_angstrom": {"O223": 1.779, "O233": 1.783, "O267": 1.853, "O254": 1.893, "O272": 1.926}}, {"atom": "In20", "bonds_angstrom": {"O109": 2.235, "O139": 2.238, "O240": 2.361, "O120": 2.408, "O226": 2.427, "Al152": 2.865}}, {"atom": "O254", "bonds_angstrom": {"H274": 0.998, "Al154": 1.893, "Al165": 1.919, "Al177": 2.036}, "bond_angles_degrees": [98.8, 102.4, 104.3, 105.2, 116.1, 127.6]}]}, "near_atoms_in_HSE06_angstrom": {"start": {"H274": [-0.67, -0.59, -0.06], "O254": [0.46, 1.3, -0.8], "Al152": [-1.08, -2.18, -0.05], "In20": [0.36, -0.78, 2.43], "Al154": [-1.27, 0.95, -1.0], "O100": [1.23, -0.93, -1.9], "Al177": [0.53, 2.38, 0.66], "Al165": [1.86, 0.82, -1.73], "O240": [1.39, 1.26, 1.81], "Al169": [1.86, -1.89, -0.6], "O267": [-1.41, 2.47, 0.09], "O109": [1.87, -1.67, 1.19], "O223": [-2.94, 0.42, -0.76], "O129": [0.42, -3.05, -0.54], "O226": [-1.19, 0.71, 2.88], "O233": [-1.33, 0.81, -2.8], "O221": [-2.45, -2.34, -1.14], "O113": [-1.45, -2.22, 1.7], "O107": [3.27, 1.05, -0.66], "O132": [1.74, 3.46, -0.04], "O201": [2.28, 2.72, -2.27], "O272": [-1.88, 3.57, -2.29], "Al173": [3.42, 2.86, -0.55], "Al178": [-4.21, 1.65, -1.19], "Al191": [-2.12, 4.18, -0.57], "Al171": [-2.18, 2.29, -3.44], "O250": [-2.11, 4.68, -4.6], "Al174": [-1.09, 3.83, -5.98]}, "top, those over 0.1 Å from the start": {"H274": [0.0, 0.0, 0.0], "O254": [0.28, 1.05, -0.63], "Al152": [-0.98, -2.1, 0.11], "In20": [0.44, -0.69, 2.21], "Al154": [-1.4, 1.53, -1.26], "Al177": [0.5, 2.43, 0.77], "O240": [1.46, 1.35, 1.82], "O267": [-1.35, 2.65, 0.22], "O109": [2.06, -1.8, 1.21], "O223": [-2.88, 0.65, -0.8], "O226": [-1.18, 0.81, 2.98], "O233": [-1.33, 0.97, -2.95], "O221": [-2.33, -2.2, -1.08], "O113": [-1.58, -2.44, 1.76], "O132": [1.67, 3.4, -0.11], "O201": [2.05, 2.6, -2.34], "O272": [-1.71, 3.3, -2.08], "Al173": [3.41, 2.83, -0.45], "Al178": [-4.27, 1.75, -1.23], "Al191": [-2.14, 4.25, -0.47], "Al171": [-2.25, 2.51, -3.61], "O250": [-2.29, 4.43, -4.24], "Al174": [-0.96, 3.77, -6.09]}, "end, those over 0.1 Å from the start": {"H274": [0.16, 0.25, -0.22], "O254": [0.31, 1.12, -0.69], "Al152": [-1.01, -2.21, 0.2], "In20": [0.42, -0.7, 2.18], "Al154": [-1.43, 1.58, -1.27], "Al177": [0.53, 2.5, 0.79], "O240": [1.46, 1.38, 1.8], "O267": [-1.31, 2.66, 0.23], "O109": [2.08, -1.82, 1.19], "O223": [-2.88, 0.67, -0.79], "O226": [-1.21, 0.88, 3.03], "O233": [-1.33, 1.0, -2.95], "O221": [-2.33, -2.21, -1.05], "O113": [-1.68, -2.68, 1.78], "O132": [1.71, 3.4, -0.16], "O201": [1.96, 2.55, -2.43], "O272": [-1.72, 3.31, -2.07], "Al173": [3.46, 2.83, -0.38], "Al178": [-4.28, 1.77, -1.22], "Al191": [-2.14, 4.27, -0.46], "Al171": [-2.26, 2.53, -3.62], "O250": [-2.31, 4.44, -4.21], "Al174": [-0.95, 3.78, -6.11]}}, "other_routes_in_r²SCAN": ["Its top lies 0.13 eV over the given one's.", "Its top lies 0.09 eV over the given one's."], "run_times": ["r²SCAN relaxation in our DFT code (273 atoms): 41 s on 16 vCPUs (AMD EPYC).", "r²SCAN single point with a search for lower states in our DFT code, 4 runs (273 atoms): 156 to 312 s each on 16 vCPUs (AMD EPYC, Intel Xeon).", "sketches of the reaction's routes from a model of springs: 7 s on 2 vCPUs (AMD EPYC).", "searches for saddles and their ends with a learned potential, and not DFT (273 atoms): 81 s on one shared H100.", "r²SCAN single point in our DFT code, 4 runs (273 atoms): 50 to 72 s each on 16 vCPUs (AMD EPYC, Intel Xeon).", "r²SCAN relaxation of a reaction's end in our DFT code, 8 runs (273 atoms): 102 to 197 s each on 16 vCPUs (AMD EPYC, Intel Xeon).", "r²SCAN elastic band in our DFT code, 3 runs (273 atoms): 1,375 to 1,608 s each on 16 vCPUs (AMD EPYC, Intel Xeon).", "HSE06 relaxation in our DFT code (273 atoms): 400 s on 16 vCPUs (AMD EPYC).", "HSE06 single point with a search for lower states in our DFT code (273 atoms): 607 s on 32 vCPUs (AMD EPYC).", "HSE06 relaxation of a reaction's end in our DFT code, 2 runs (273 atoms): 15 to 26 s each on one H200.", "HSE06 elastic band in our DFT code (273 atoms): 127 s on one H200.", "HSE06 single point with a search for lower states in our DFT code, 3 runs (273 atoms): 41 to 47 s each on one H200.", "HISS single point with a search for lower states in our DFT code, 3 runs (273 atoms): 52 to 68 s each on one H200.", "HISS single point with a search for lower states in our DFT code (273 atoms): 625 s on 32 vCPUs (AMD EPYC).", "r²SCAN displacements of hydrogen in our DFT code, 3 runs (273 atoms): 145 to 366 s each on 16 vCPUs (AMD EPYC, Intel Xeon)."]}